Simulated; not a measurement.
{"series": "Wet etching by water, with 3 further water molecules: MH–M′ in a ten-atom cage, as on a (111) face", "what_changes": "the elements", "about": "These values are gathered from the members' own records, and the series may have further members that aren't given here. A pair of members is compared in the methods that have both. The methods disagree on it if two put it in opposite orders, each by more than any stated margin, and it's otherwise too close to tell if one is within that margin. Signs are counted likewise. A percentage is null where the mean size is within the margin. Agreement between methods doesn't show that they're right.", "quantities": [{"quantity": "the free-energy barrier at 25 °C, in kJ/mol, as the largest rise from the separate reactants, their complex or an intermediate", "methods_and_checks": ["Each cluster is a free molecule, whose name gives the bond that breaks after a dash, or as atoms 1 and 2 of its SMILES, and one step's rate isn't a film's etch rate. The functionals' values are def2-TZVPD single points by PySCF 2.15.1, in SMD water unless another continuum is named, on B3LYP-D4's structures, which a learned potential proposed, and with B3LYP-D4's vibrations. Any CCSD(T) is Psi4 1.11's DLPNO, with MP2's correction to the basis limit and ωB97M-V's solvation. The separate reactants are the cluster alone, and the etchant with its waters, each at 1 mol/L but for water, which is pure. Every method's barrier is along the path whose top is the lowest found by ωB97M-V, though it may start from a minimum beside that path, and every method's highest free energy is on that same path, which needn't be the lowest by the other methods. These calculations missed their check against measurements. ωB97M-V's barriers are 13 kJ/mol (17%) off on average for molecules in water, and order 49 of 53 clearly different pairs rightly, but its differences are about as far off as the measured ones are large. Against films' etch rates it's 27 kJ/mol (30%) off for Si, Ge and their compounds, and 44 (54%) too low for metals' oxides. It orders only 24 of 35 clear pairs of films rightly, and wrongly makes nitride faster than silica in dilute HF, and Ge slower than Si in H₂O₂."], "members": [{"member": "SiH–Si at a corner of a ten-atom cage cut from silicon and capped with H, as on a (111) face", "note": "Associative.", "ωB97M-V": 139.7, "PBE0-D3(BJ)": 131.2, "r²SCAN-D4": 127.1, "LC-ωPBE-D3(BJ)": 151.5, "ωB97M-V in C-PCM": 151.5}, {"member": "SiH–Ge at a corner of a ten-atom cage cut from silicon and capped with H, as on a (111) face, with Si elsewhere", "note": "Associative. Its record lists a doubt.", "ωB97M-V": 115.8, "PBE0-D3(BJ)": 124.9, "r²SCAN-D4": 119.5, "LC-ωPBE-D3(BJ)": 140.6, "ωB97M-V in C-PCM": 132.4}, {"member": "GeH–Si at a corner of a ten-atom cage cut from silicon and capped with H, as on a (111) face, with Si elsewhere", "note": "Direct.", "ωB97M-V": 195.2, "PBE0-D3(BJ)": 190.4, "r²SCAN-D4": 190.5, "LC-ωPBE-D3(BJ)": 212.9, "ωB97M-V in C-PCM": 203.0}, {"member": "GeH–Ge at a corner of a ten-atom cage cut from germanium and capped with H, as on a (111) face", "note": "Direct. Its record lists a doubt.", "ωB97M-V": 162.0, "PBE0-D3(BJ)": 168.7, "r²SCAN-D4": 164.2, "LC-ωPBE-D3(BJ)": 185.9, "ωB97M-V in C-PCM": 179.5}], "agreement": {"margin": 4.0, "all methods": {"on_each_member's_sign": {"agree": 4, "disagree": 0}, "on_each_pair's_order": {"agree": 6, "disagree": 0}}, "PBE0-D3(BJ) against ωB97M-V": {"on_each_member's_sign": {"agree": 4, "disagree": 0}, "on_each_pair's_order": {"agree": 6, "disagree": 0}, "mean_difference": 0.625, "mean_absolute_difference_as_percent_of_the_mean_size": 4.7, "mean_absolute_difference_in_changes_between_members_as_percent_of_their_mean_size": 24.7}, "r²SCAN-D4 against ωB97M-V": {"on_each_member's_sign": {"agree": 4, "disagree": 0}, "on_each_pair's_order": {"agree": 6, "disagree": 0}, "mean_difference": -2.85, "mean_absolute_difference_as_percent_of_the_mean_size": 3.8, "mean_absolute_difference_in_changes_between_members_as_percent_of_their_mean_size": 21.4}, "LC-ωPBE-D3(BJ) against ωB97M-V": {"on_each_member's_sign": {"agree": 4, "disagree": 0}, "on_each_pair's_order": {"agree": 6, "disagree": 0}, "mean_difference": 19.6, "mean_absolute_difference_as_percent_of_the_mean_size": 12.8, "mean_absolute_difference_in_changes_between_members_as_percent_of_their_mean_size": 17.4}, "ωB97M-V in C-PCM against ωB97M-V": {"on_each_member's_sign": {"agree": 4, "disagree": 0}, "on_each_pair's_order": {"agree": 6, "disagree": 0}, "mean_difference": 13.4, "mean_absolute_difference_as_percent_of_the_mean_size": 8.8, "mean_absolute_difference_in_changes_between_members_as_percent_of_their_mean_size": 13.0}}}, {"quantity": "the path's highest free energy above the separate reactants at 25 °C, in kJ/mol", "methods_and_checks": ["Each cluster is a free molecule, whose name gives the bond that breaks after a dash, or as atoms 1 and 2 of its SMILES, and one step's rate isn't a film's etch rate. The functionals' values are def2-TZVPD single points by PySCF 2.15.1, in SMD water unless another continuum is named, on B3LYP-D4's structures, which a learned potential proposed, and with B3LYP-D4's vibrations. Any CCSD(T) is Psi4 1.11's DLPNO, with MP2's correction to the basis limit and ωB97M-V's solvation. The separate reactants are the cluster alone, and the etchant with its waters, each at 1 mol/L but for water, which is pure. Every method's barrier is along the path whose top is the lowest found by ωB97M-V, though it may start from a minimum beside that path, and every method's highest free energy is on that same path, which needn't be the lowest by the other methods. These calculations missed their check against measurements. ωB97M-V's barriers are 13 kJ/mol (17%) off on average for molecules in water, and order 49 of 53 clearly different pairs rightly, but its differences are about as far off as the measured ones are large. Against films' etch rates it's 27 kJ/mol (30%) off for Si, Ge and their compounds, and 44 (54%) too low for metals' oxides. It orders only 24 of 35 clear pairs of films rightly, and wrongly makes nitride faster than silica in dilute HF, and Ge slower than Si in H₂O₂."], "members": [{"member": "SiH–Si at a corner of a ten-atom cage cut from silicon and capped with H, as on a (111) face", "ωB97M-V": 139.7, "PBE0-D3(BJ)": 131.2, "r²SCAN-D4": 127.1, "LC-ωPBE-D3(BJ)": 151.5, "ωB97M-V in C-PCM": 151.5}, {"member": "SiH–Ge at a corner of a ten-atom cage cut from silicon and capped with H, as on a (111) face, with Si elsewhere", "ωB97M-V": 115.8, "PBE0-D3(BJ)": 124.9, "r²SCAN-D4": 119.5, "LC-ωPBE-D3(BJ)": 140.6, "ωB97M-V in C-PCM": 132.4}, {"member": "GeH–Si at a corner of a ten-atom cage cut from silicon and capped with H, as on a (111) face, with Si elsewhere", "ωB97M-V": 195.2, "PBE0-D3(BJ)": 190.4, "r²SCAN-D4": 190.5, "LC-ωPBE-D3(BJ)": 212.9, "ωB97M-V in C-PCM": 203.0}, {"member": "GeH–Ge at a corner of a ten-atom cage cut from germanium and capped with H, as on a (111) face", "ωB97M-V": 162.0, "PBE0-D3(BJ)": 168.7, "r²SCAN-D4": 164.2, "LC-ωPBE-D3(BJ)": 185.9, "ωB97M-V in C-PCM": 179.5}], "agreement": {"margin": 4.0, "all methods": {"on_each_member's_sign": {"agree": 4, "disagree": 0}, "on_each_pair's_order": {"agree": 6, "disagree": 0}}, "PBE0-D3(BJ) against ωB97M-V": {"on_each_member's_sign": {"agree": 4, "disagree": 0}, "on_each_pair's_order": {"agree": 6, "disagree": 0}, "mean_difference": 0.625, "mean_absolute_difference_as_percent_of_the_mean_size": 4.7, "mean_absolute_difference_in_changes_between_members_as_percent_of_their_mean_size": 24.7}, "r²SCAN-D4 against ωB97M-V": {"on_each_member's_sign": {"agree": 4, "disagree": 0}, "on_each_pair's_order": {"agree": 6, "disagree": 0}, "mean_difference": -2.85, "mean_absolute_difference_as_percent_of_the_mean_size": 3.8, "mean_absolute_difference_in_changes_between_members_as_percent_of_their_mean_size": 21.4}, "LC-ωPBE-D3(BJ) against ωB97M-V": {"on_each_member's_sign": {"agree": 4, "disagree": 0}, "on_each_pair's_order": {"agree": 6, "disagree": 0}, "mean_difference": 19.6, "mean_absolute_difference_as_percent_of_the_mean_size": 12.8, "mean_absolute_difference_in_changes_between_members_as_percent_of_their_mean_size": 17.4}, "ωB97M-V in C-PCM against ωB97M-V": {"on_each_member's_sign": {"agree": 4, "disagree": 0}, "on_each_pair's_order": {"agree": 6, "disagree": 0}, "mean_difference": 13.4, "mean_absolute_difference_as_percent_of_the_mean_size": 8.8, "mean_absolute_difference_in_changes_between_members_as_percent_of_their_mean_size": 13.0}}}, {"quantity": "the free energy of the whole reaction with the neutral reagent, between separate molecules with no explicit water at 25 °C, in kJ/mol", "methods_and_checks": ["Each cluster is a free molecule, whose name gives the bond that breaks after a dash, or as atoms 1 and 2 of its SMILES, and one step's rate isn't a film's etch rate. The functionals' values are def2-TZVPD single points by PySCF 2.15.1, in SMD water unless another continuum is named, on B3LYP-D4's structures, which a learned potential proposed, and with B3LYP-D4's vibrations. Any CCSD(T) is Psi4 1.11's DLPNO, with MP2's correction to the basis limit and ωB97M-V's solvation. The separate reactants are the cluster alone, and the etchant with its waters, each at 1 mol/L but for water, which is pure.", "Against eight measured equilibria, ωB97M-V's net reactions are 28 kJ/mol (109%) too favourable for the four in which HF replaces a borate's OH, and 6 (47%) off on average for the rest."], "members": [{"member": "SiH–Si at a corner of a ten-atom cage cut from silicon and capped with H, as on a (111) face", "ωB97M-V": -21.1, "PBE0-D3(BJ)": -3.4, "r²SCAN-D4": -17.6, "LC-ωPBE-D3(BJ)": -3.9, "CCSD(T)": -12.3, "ωB97M-V in C-PCM": -22.0}, {"member": "SiH–Ge at a corner of a ten-atom cage cut from silicon and capped with H, as on a (111) face, with Si elsewhere", "ωB97M-V": -10.4, "PBE0-D3(BJ)": 3.9, "r²SCAN-D4": -9.1, "LC-ωPBE-D3(BJ)": 1.2, "ωB97M-V in C-PCM": -13.1}, {"member": "GeH–Si at a corner of a ten-atom cage cut from silicon and capped with H, as on a (111) face, with Si elsewhere", "ωB97M-V": 40.4, "PBE0-D3(BJ)": 53.4, "r²SCAN-D4": 41.3, "LC-ωPBE-D3(BJ)": 52.6, "ωB97M-V in C-PCM": 42.7}, {"member": "GeH–Ge at a corner of a ten-atom cage cut from germanium and capped with H, as on a (111) face", "ωB97M-V": 50.8, "PBE0-D3(BJ)": 62.0, "r²SCAN-D4": 51.9, "LC-ωPBE-D3(BJ)": 56.1, "ωB97M-V in C-PCM": 62.1}], "agreement": {"margin": 4.0, "all methods": {"on_each_member's_sign": {"agree": 2, "disagree": 0, "too_close_to_tell": 2}, "on_each_pair's_order": {"agree": 5, "disagree": 0, "too_close_to_tell": 1}}, "PBE0-D3(BJ) against ωB97M-V": {"on_each_member's_sign": {"agree": 2, "disagree": 0, "too_close_to_tell": 2}, "on_each_pair's_order": {"agree": 6, "disagree": 0}, "mean_difference": 14.1, "mean_absolute_difference_as_percent_of_the_mean_size": 45.8, "mean_absolute_difference_in_changes_between_members_as_percent_of_their_mean_size": 7.8}, "r²SCAN-D4 against ωB97M-V": {"on_each_member's_sign": {"agree": 4, "disagree": 0}, "on_each_pair's_order": {"agree": 6, "disagree": 0}, "mean_difference": 1.7, "mean_absolute_difference_as_percent_of_the_mean_size": 5.5, "mean_absolute_difference_in_changes_between_members_as_percent_of_their_mean_size": 3.0}, "LC-ωPBE-D3(BJ) against ωB97M-V": {"on_each_member's_sign": {"agree": 2, "disagree": 0, "too_close_to_tell": 2}, "on_each_pair's_order": {"agree": 5, "disagree": 0, "too_close_to_tell": 1}, "mean_difference": 11.6, "mean_absolute_difference_as_percent_of_the_mean_size": 37.7, "mean_absolute_difference_in_changes_between_members_as_percent_of_their_mean_size": 13.6}, "ωB97M-V in C-PCM against ωB97M-V": {"on_each_member's_sign": {"agree": 4, "disagree": 0}, "on_each_pair's_order": {"agree": 6, "disagree": 0}, "mean_difference": 2.5, "mean_absolute_difference_as_percent_of_the_mean_size": 14.0, "mean_absolute_difference_in_changes_between_members_as_percent_of_their_mean_size": 17.0}}}]}